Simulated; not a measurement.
{"conductor": "AuAl2 (fluorite)", "grain_boundary": "asymmetric 35.4° boundary (1 -4 1)/(-11 -4 5) (Σ27)", "series": ["Asymmetric high-angle grain boundaries in AuAl2 (fluorite)", "The asymmetric 35.4° boundary (1 -4 1)/(-11 -4 5) (Σ27) in cubic conductors"], "method_of_the_energies": "Plane-wave PAW DFT in our DFT code, at 0 K, without vibrations or spin–orbit coupling. The periodic cell has 390 atoms, and two boundaries about 16 Å apart, which an inversion makes alike. r²SCAN relaxed its atoms (to 0.015 eV/Å, on a coarser mesh, and without the program's test for saddles) and its third vector. The energies are single points on a mesh of 10 k-points in the whole zone, in a single layer along the normal, with a Gaussian smearing of 0.15 eV extrapolated to none, and with the search for lower electronic states on. Those in PBEsol and RPBE are on r²SCAN's structures, scaled evenly to each method's own bulk volume. The plane waves fade out smoothly around 450 eV in r²SCAN, 450 eV in PBEsol and 450 eV in RPBE. The boundary's energy is the excess over the perfect crystal, on the same k-points in the plane, so that much of their error cancels.", "method_of_the_resistance": "Landauer transmission at zero bias between two semi-infinite perfect crystals, from plane-wave PAW DFT in our DFT code, in r²SCAN, PBEsol, LAK (the meta-GGA of Lebeda, Aschebrock and Kümmel) and PBEsol+SOC (with spin–orbit coupling), all on one structure. The junction's potential comes from a slab of 582 atoms, with about 15 Å or more of each crystal, k-points that span 38 Å or more, a Gaussian smearing of 0.1 eV and no search for lower electronic states. Each crystal's potential comes from a bulk run of its own. The plane waves fade out smoothly around 420 eV in r²SCAN, 330 eV in PBEsol, 570 eV in LAK and 330 eV in PBEsol+SOC. The conductance per area, G, is averaged over the electrons' energies at 300 K, with the atoms at rest, and is summed over 26 inequivalent k-points in r²SCAN, on a fixed mesh of 8×6. With G₁ and G₂ the perfect crystals' ballistic conductances, the specific resistance is 1/G − (1/G₁ + 1/G₂)/2, a formula that takes the arriving electrons' directions to be randomised. 1 fΩ m² is 10⁻¹⁵ Ω m². The junction is one boundary of the periodic cell, cut midway to the next on each side, and not relaxed again. The program's second, refined self-consistent run was left out.", "structure_found_by": "Learned potentials only proposed the structures. 4 independent searches, and one more from their best, made 6,437 trials on the learned NEP89 and PET-MAD-XS, many with annealing, that varied the grains' slide and the boundary's number of atoms, and exchanged unlike atoms, at the crystal's own composition. The learned PET-MAD ranked the best, and another learned potential annealed the lowest again. r²SCAN relaxed 23 candidates, and this is the lowest that ended soundly, as the relaxation's mesh ranked them. No larger repeat was tried, and the search kept the boundary to a layer about 10 Å thick.", "tests": "These tests began from our usual meshes, which have a single layer of k-points along the normal. We tested one randomly drawn high-angle boundary in each of nine conductors, in r²SCAN. Grains about 1.7 times as thick changed the energy by at most 3%. Outside MoSi2, they changed the resistance by 4% in Cu and by under 2% in the rest. In six, 18 Å of each crystal in place of 11, and a finer sum over k-points, each changed the resistance by under 1%. MoSi2's changed by 7% with a longer slab and by 2% with a finer sum. Searches twice as long, from other seeds, changed the energy by at most 1.9% for eight boundaries in elemental metals and eight in compounds, but two of their resistances by 5 and 9%. For one boundary each in CoAl, RhAl, IrAl, NiSi and NiSi2, 22 Å of each crystal in place of 15 changed the resistance by at most 0.4%, though a crystal's potential had strayed by up to 0.5 eV. On 15 ordered grain boundaries in 11 conductors, 25 Å of each crystal in the slab changed the resistance by at most 0.5%. As a second code, SIESTA with TBtrans repeated 21 of our smaller general boundaries and faults in PBEsol, on the same structures and by the same formula. Of those, 9 had guests, and all were drawn at random. Our DFT code's whole resistance differed from SIESTA's by a median 0.9%, and by at most 19%.", "lab_check": "We found no usable measurement of the resistance of a boundary or fault in such a compound. On elemental metals' clean boundaries this method missed its lab check, as in earlier studies, since real polycrystals resisted up to several times as much. These energies haven't been compared with measurements.", "geometry": {"chosen": "At random, from the boundaries with unlike planes on the two sides that fit a small periodic cell, are turned by over 15° and lie over 10° from a symmetric one, leaving out those near Σ3 to Σ11. It stands for a general boundary, but isn't a draw from a real film's.", "lower grain": {"plane": "(1 -4 1)", "along_x": "[1 0 -1]"}, "upper grain": {"plane": "(-11 -4 5)", "along_x": "[1 -4 -1]"}, "disorientation_deg": 35.4, "that_smallest_equivalent_rotation's_axis_from_the_boundary's_normal_deg": 18, "sigma": 27, "largest_strain_of_either_grain_in_the_plane_percent": 0.0, "r²SCAN_lattice_constants_A": [6.012, 6.012, 6.012]}, "doubts": ["Some of these results are doubtful; see the notes after them."], "energy_J_m2": {"r²SCAN": 1.07, "PBEsol": 0.98, "RPBE": 0.86}, "resistance": {"r²SCAN": {"specific_resistance_fOhm_m2": 1.17, "conductance_per_fOhm_m2": 0.3963, "perfect_crystal's_ballistic_conductance_per_fOhm_m2": {"lower grain": 0.746, "upper grain": 0.736}, "percent_of_channels_reflected": {"lower grain": 46.8, "upper grain": 46.1}, "percent_that_must_reflect_for_want_of_a_channel_at_the_same_wavevector_of_this_cell": {"lower grain": 4.0, "upper grain": 3.0}, "change_in_the_resistance_on_every_other_k_point_percent": -0.4}, "PBEsol": {"specific_resistance_fOhm_m2": 1.11, "conductance_per_fOhm_m2": 0.4091, "perfect_crystal's_ballistic_conductance_per_fOhm_m2": {"lower grain": 0.755, "upper grain": 0.742}, "percent_of_channels_reflected": {"lower grain": 45.8, "upper grain": 44.9}, "percent_that_must_reflect_for_want_of_a_channel_at_the_same_wavevector_of_this_cell": {"lower grain": 4.0, "upper grain": 3.0}, "change_in_the_resistance_on_every_other_k_point_percent": -0.6}, "LAK": {"specific_resistance_fOhm_m2": 1.19, "conductance_per_fOhm_m2": 0.3938, "perfect_crystal's_ballistic_conductance_per_fOhm_m2": {"lower grain": 0.745, "upper grain": 0.735}, "percent_of_channels_reflected": {"lower grain": 47.2, "upper grain": 46.4}, "percent_that_must_reflect_for_want_of_a_channel_at_the_same_wavevector_of_this_cell": {"lower grain": 4.0, "upper grain": 2.0}, "change_in_the_resistance_on_every_other_k_point_percent": -0.3}, "PBEsol+SOC": {"specific_resistance_fOhm_m2": 1.26, "conductance_per_fOhm_m2": 0.3636, "perfect_crystal's_ballistic_conductance_per_fOhm_m2": {"lower grain": 0.665, "upper grain": 0.681}, "percent_of_channels_reflected": {"lower grain": 45.4, "upper grain": 46.6}, "percent_that_must_reflect_for_want_of_a_channel_at_the_same_wavevector_of_this_cell": {"lower grain": 2.0, "upper grain": 5.0}, "change_in_the_resistance_on_every_other_k_point_percent": -0.5}}, "its_range_across_methods_as_percent_of_their_mean": 13.2, "resistivity_that_one_such_boundary_across_a_line_every_10_nm_would_add_uOhm_cm": {"r²SCAN": 11.7, "PBEsol": 11.1, "LAK": 11.9, "PBEsol+SOC": 12.6}, "resistance_over_that_of_a_wall_that_scatters_every_electron_at_random": {"r²SCAN": 0.87, "PBEsol": 0.83, "LAK": 0.88, "PBEsol+SOC": 0.85}, "copper_by_the_same_methods": {"of": "the same boundary", "specific_resistance_fOhm_m2": {"r²SCAN": 0.167, "PBEsol": 0.168, "LAK": 0.171}, "this_one's_over_that": {"r²SCAN": 7.0, "PBEsol": 6.6, "LAK": 7.0}}, "another_form_of_this_boundary": {"about": "In r²SCAN, the highest form on which one of the searches ended, as the relaxation's mesh ranked them.", "energy_J_m2": 1.1, "specific_resistance_fOhm_m2": 1.14}, "the_boundary": {"about": "In r²SCAN, against the perfect crystal with as many atoms. An atom is disturbed if its dozen or so nearest neighbours lie, as a root mean square, over 0.26 Å from their places on either side, where one of the wrong element counts as missing.", "repeat's_area_A2": 230.0, "excess_volume_A3_per_A2": 0.17, "disturbed_atoms_per_nm2": 43.5, "thickness_of_their_layer_A": 8.6, "change_in_pairs_within_2.8_A_per_nm2": {"Al–Al": 8.7, "Al–Au": -10.4, "Au–Au": 0.4}, "shortest_distances_A": {"Al–Al": {"here": 2.57, "in_the_bulk": 3.01}, "Al–Au": {"here": 2.45, "in_the_bulk": 2.6}, "Au–Au": {"here": 2.77, "in_the_bulk": 4.25}}, "roomiest_hole's_distance_to_its_atoms_A": {"here": 2.6, "in_the_bulk": 2.6}}, "structure": {"repeat_in_the_plane_A": [[12.7536, 0.0, 0.0], [4.2512, 18.0363, 0.0]], "lower_crystal": {"fills_the_heights_below_A": -0.354, "vectors_A": [[-4.2512, 0.0, 0.0], [0.0, -18.0363, 0.0], [2.1256, -7.0141, 0.7085]], "atoms_A": [["Al", 6.377, -0.501, 1.417], ["Al", 6.377, 4.509, 0.0], ["Au", 6.377, -3.006, 2.126]]}, "atoms_between_A": [["Al", 2.113, 4.49, -0.074], ["Al", 10.634, 4.534, -0.059], ["Au", 4.209, -0.019, -0.024], ["Al", 10.566, 13.5, -0.009], ["Au", 0.0, 0.0, 0.0], ["Al", 6.439, 4.537, 0.009], ["Au", 8.544, 0.019, 0.024], ["Al", 6.371, 13.502, 0.059], ["Al", 14.892, 13.546, 0.074], ["Al", 4.272, 6.516, 0.633], ["Al", 12.73, 6.507, 0.64], ["Al", 8.448, 15.497, 0.71], ["Al", 8.54, 6.524, 0.715], ["Au", 10.579, 11.006, 0.719], ["Al", 4.232, 15.522, 0.754], ["Au", 14.889, 11.044, 0.754], ["Al", 12.76, 15.543, 0.768], ["Au", 6.393, 11.021, 0.795], ["Al", 10.609, 17.449, 1.332], ["Au", 4.269, 4.0, 1.343], ["Al", 2.17, 8.517, 1.359], ["Al", 10.615, 8.494, 1.374], ["Al", 6.357, 17.468, 1.381], ["Au", 12.71, 4.016, 1.386], ["Al", 6.492, 8.506, 1.418], ["Au", 8.584, 4.033, 1.456], ["Al", 14.886, 17.544, 1.487], ["Al", 4.18, 1.501, 2.041], ["Al", 8.488, 1.522, 2.089], ["Au", 10.576, 14.968, 2.106], ["Al", 12.734, 10.542, 2.113], ["Al", 12.642, 1.528, 2.116], ["Au", 6.336, 14.982, 2.187], ["Al", 4.254, 10.587, 2.198], ["Al", 8.511, 10.495, 2.206], ["Au", 14.893, 15.055, 2.216], ["Al", 2.114, 3.438, 2.673], ["Al", 6.401, 3.419, 2.723], ["Au", 12.74, 8.017, 2.738], ["Au", 4.356, 8.025, 2.772], ["Al", 10.606, 12.483, 2.85], ["Al", 14.913, 12.539, 2.893], ["Au", 8.589, 7.983, 2.906], ["Al", 6.389, 12.49, 2.958], ["Al", 10.661, 3.589, 2.993], ["Au", 6.315, 0.904, 3.395], ["Al", 4.327, 5.527, 3.401], ["Au", 2.026, 0.954, 3.442], ["Al", 12.723, 14.51, 3.51], ["Al", 12.681, 5.535, 3.512], ["Al", 8.484, 14.439, 3.561], ["Au", 10.541, 1.095, 3.632], ["Al", 8.659, 5.485, 3.65], ["Al", 4.222, 14.608, 3.715], ["Al", 2.158, 7.529, 4.015], ["Al", 10.551, 16.444, 4.209], ["Al", 6.45, 7.433, 4.218], ["Al", 6.294, 16.493, 4.25], ["Au", 12.742, 12.013, 4.259], ["Al", 10.723, 7.462, 4.313], ["Al", 14.914, 16.576, 4.335], ["Au", 8.537, 11.95, 4.358], ["Au", 4.277, 12.145, 4.457], ["Au", 2.115, 5.035, 4.665], ["Al", 4.203, 0.259, 4.682], ["Al", 8.372, 0.459, 4.829], ["Au", 6.438, 4.885, 4.841], ["Al", 4.486, 9.57, 4.866], ["Al", 12.835, 9.492, 4.867], ["Al", 12.699, 0.67, 5.018], ["Al", 8.665, 9.442, 5.091], ["Au", 10.792, 5.053, 5.313], ["Al", 1.909, 2.593, 5.457], ["Al", 6.215, 2.366, 5.482], ["Au", 12.728, 16.076, 5.592], ["Au", 8.437, 15.876, 5.717], ["Al", 14.859, 11.702, 5.753], ["Al", 10.706, 11.511, 5.772], ["Al", 9.837, 2.711, 5.823], ["Al", 6.399, 11.518, 5.871], ["Au", 4.303, 16.235, 5.89], ["Al", 4.201, 4.271, 5.959], ["Au", 2.331, 9.095, 6.022], ["Al", 12.82, 13.587, 6.285], ["Au", 6.509, 8.936, 6.378], ["Au", 10.869, 8.918, 6.384], ["Al", 8.529, 13.258, 6.547], ["Al", 2.1, 6.621, 6.618], ["Al", 4.387, 13.694, 6.647], ["Au", 3.913, 1.678, 6.671], ["Al", 12.526, 3.463, 6.765], ["Al", 6.695, 17.438, 6.878], ["Al", 10.644, 15.474, 6.92], ["Al", 6.388, 6.376, 6.926], ["Al", 9.036, 5.542, 7.151], ["Au", 11.354, 1.153, 7.248], ["Au", 7.727, 3.337, 7.397], ["Al", 14.224, 16.935, 7.452], ["Al", 4.335, 8.306, 7.559], ["Al", 11.816, 5.936, 7.824], ["Al", 6.215, 1.253, 7.955], ["Au", 13.194, 8.079, 8.015], ["Au", 4.105, 5.781, 8.016], ["Al", 14.525, 10.335, 8.065], ["Al", 10.981, 12.979, 8.071], ["Al", 8.42, 8.353, 8.14], ["Au", 6.434, 12.86, 8.159], ["Al", 2.705, 3.531, 8.173], ["Al", 7.77, 15.208, 8.222], ["Au", 9.865, 10.676, 8.277], ["Al", 4.304, 17.319, 8.355], ["Au", 15.69, 15.064, 8.474], ["Al", 9.159, 1.54, 8.577], ["Al", 14.123, 12.984, 8.654], ["Al", 4.984, 10.749, 8.688], ["Au", 11.976, 17.406, 8.794], ["Al", 5.615, 3.935, 9.011], ["Au", 13.229, 4.086, 9.272], ["Al", 1.859, 6.277, 9.296], ["Al", 11.14, 8.657, 9.339], ["Au", 4.183, 1.79, 9.463], ["Au", 9.777, 6.455, 9.472], ["Al", 10.612, 15.336, 9.487], ["Al", 7.032, 17.667, 9.53], ["Al", 7.723, 11.009, 9.592], ["Al", 11.939, 1.901, 9.622], ["Al", 4.286, 13.293, 9.741], ["Au", 6.281, 8.824, 9.768], ["Al", 8.388, 4.252, 9.783], ["Al", 13.515, 15.595, 9.966], ["Au", 2.811, 11.191, 10.132], ["Al", 4.901, 6.659, 10.252], ["Au", 12.071, 13.439, 10.361], ["Al", 14.043, 8.942, 10.373], ["Al", 9.869, 17.946, 10.4], ["Al", 1.943, 2.295, 10.616], ["Al", 10.566, 11.342, 10.625], ["Au", 8.421, 15.78, 10.643], ["Al", 7.004, 13.608, 10.686], ["Al", 11.165, 4.628, 10.718], ["Au", 0.595, 0.07, 10.79], ["Al", 16.241, 15.917, 10.935], ["Al", 7.701, 6.973, 10.937], ["Au", 9.785, 2.407, 10.95], ["Al", 8.432, 0.208, 11.223], ["Al", 4.138, 9.283, 11.278], ["Au", 6.329, 4.791, 11.339], ["Al", 13.411, 11.593, 11.535], ["Au", 2.71, 7.115, 11.562], ["Al", 4.913, 2.643, 11.686], ["Al", 1.264, 4.911, 11.713], ["Au", 11.917, 9.448, 11.723], ["Al", 9.862, 13.928, 11.82], ["Al", 10.493, 7.272, 11.889], ["Au", 8.4, 11.802, 11.959], ["Al", 6.288, 16.28, 12.008], ["Au", 4.892, 14.105, 12.15], ["Al", 6.986, 9.639, 12.164], ["Al", 11.215, 0.598, 12.183], ["Au", 14.113, 16.418, 12.362], ["Al", 7.729, 2.914, 12.45], ["Al", 3.468, 11.967, 12.483], ["Al", 12.706, 14.27, 12.724], ["Au", 6.34, 0.733, 12.726], ["Al", 4.138, 5.281, 12.736], ["Al", 13.308, 7.599, 12.935], ["Au", 2.706, 3.111, 12.947], ["Al", 9.145, 16.611, 12.997], ["Au", 11.892, 5.428, 13.096], ["Al", 9.81, 9.953, 13.155], ["Al", 1.322, 0.914, 13.17], ["Au", 8.375, 7.786, 13.323], ["Al", 10.502, 3.239, 13.344], ["Al", 6.285, 12.282, 13.385], ["Al", 15.515, 14.6, 13.593], ["Au", 4.87, 10.099, 13.617], ["Al", 6.981, 5.623, 13.686], ["Al", 12.004, 16.916, 13.856], ["Au", 14.09, 12.423, 13.897], ["Al", 3.444, 7.933, 13.912], ["Al", 12.652, 10.268, 14.105], ["Al", 4.164, 1.261, 14.133], ["Au", 10.575, 14.767, 14.145], ["Al", 13.31, 3.605, 14.32], ["Al", 9.13, 12.603, 14.338], ["Au", 7.004, 17.118, 14.363], ["Al", 9.795, 5.943, 14.532], ["Al", 5.591, 14.935, 14.547], ["Au", 11.93, 1.41, 14.547], ["Al", 14.788, 17.256, 14.764], ["Al", 6.265, 8.259, 14.802], ["Au", 8.392, 3.765, 14.82], ["Al", 2.744, 10.584, 15.064], ["Al", 6.996, 1.583, 15.086], ["Au", 4.848, 6.097, 15.098], ["Au", 14.053, 8.418, 15.294], ["Al", 3.451, 3.912, 15.302], ["Al", 11.968, 12.928, 15.332], ["Al", 12.618, 6.248, 15.485], ["Au", 10.53, 10.764, 15.522], ["Al", 8.441, 15.28, 15.559]], "upper_crystal": {"fills_the_heights_above_A": 15.64, "vectors_A": [[12.7536, 0.0, 0.0], [4.2512, 18.0363, 0.0], [-3.5427, 2.338, 0.2362]], "atoms_A": [["Al", 9.112, 12.601, 14.341], ["Al", 6.278, 16.275, 11.979], ["Au", 10.529, 10.764, 15.522]]}}, "notes_on_the_results": {"doubts": ["In r²SCAN, PBEsol and PBEsol+SOC: a crystal's potential in the slab strays from its bulk's by over 0.15 eV somewhere, so the slab may be too short."]}, "run_times": ["r²SCAN relaxation of the bulk, in our DFT code (3 atoms): 7 s on 16 vCPUs (Intel Xeon).", "search for the boundary's low forms, on the learned potentials NEP89, PET-MAD-XS and PET-MAD, 5 runs: 9,690 to 9,832 s each on 32 vCPUs (AMD EPYC).", "anneals by molecular dynamics, and relaxations with a learned potential, and not DFT, 3 runs (378 to 399 atoms): 429 to 694 s each on one shared H100.", "r²SCAN relaxation of a form of the boundary, in our DFT code, 23 runs (378 to 399 atoms): 15 to 23 s each on one H100.", "r²SCAN single points of the grains' perfect crystals, in our DFT code, 2 runs (3 atoms): 7 to 12 s each on one H100.", "r²SCAN single point of the bicrystal, in our DFT code, 2 runs (378 to 390 atoms): 67 to 81 s each on one H100.", "PBEsol relaxation of the bulk, in our DFT code (3 atoms): 28 s on 16 vCPUs (Intel Xeon).", "PBEsol single point of the bicrystal, in our DFT code (390 atoms): 34 s on one H100.", "PBEsol single points of the grains' perfect crystals, in our DFT code (3 atoms): 11 s on one H100.", "RPBE relaxation of the bulk, in our DFT code (3 atoms): 19 s on 16 vCPUs (Intel Xeon).", "RPBE single point of the bicrystal, in our DFT code (390 atoms): 34 s on one H100.", "RPBE single points of the grains' perfect crystals, in our DFT code (3 atoms): 10 s on one H100.", "r²SCAN transmission in our DFT code, 2 runs (570 to 582 atoms): 691 to 693 s each on one H100.", "PBEsol transmission in our DFT code (582 atoms): 444 s on one H100.", "LAK transmission in our DFT code (582 atoms): 1,326 s on one H100.", "transmission in our DFT code, with no result as it ran out of memory: 152 s on one H100.", "PBEsol+SOC transmission in our DFT code, in which at least one calculation stopped for want of memory: 522 s on 32 vCPUs (AMD EPYC).", "PBEsol+SOC transmission in our DFT code (582 atoms): 3,542 s on one H100."]}